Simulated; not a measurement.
{"title": "BH₃(g) → BH₂* + H*, at the two atoms of one dimer (bare Ge and bare Ge) on Ge(001)-2×1, strained by −3.0% in its plane", "sort": "dissociative adsorption", "process": "epitaxy on Ge from the vapour, or its doping, pretreatment or contamination", "equation": "BH₃(g) → BH₂* + H*", "surface": "Ge(001)-2×1, strained by −3.0% in its plane: rows of dimers, eight to a cell. It is clean. The site is the two atoms of one dimer (Ge and Ge), which are bare. In the equation, * marks a group on the surface.", "molecules": ["borane"], "series": [{"series": "dissociative adsorption, as the strain changes (reaction: BH₃(g) → BH₂* + H*; crystal: Ge; face: (001)-2×1; cover of the other sites: none; at the two atoms of one dimer (bare Ge and bare Ge))", "what_changes": "the strain", "here": "strained by −3.0% in its plane"}, {"series": "dissociative adsorption, as the crystal changes (reaction: BH₃(g) → BH₂* + H*; face: (001)-2×1; cover of the other sites: none; site: the two atoms of one dimer; strain: strained by −3.0% in its plane)", "what_changes": "the crystal", "here": "Ge, at the two atoms of one dimer (bare Ge and bare Ge)"}, {"series": "dissociative adsorption, as the reaction changes (crystal: Ge; face: (001)-2×1; cover of the other sites: none; strain: strained by −3.0% in its plane; at the two atoms of one dimer (bare Ge and bare Ge))", "what_changes": "the reaction", "here": "BH₃(g) → BH₂* + H*"}], "method": {"slab": "The slab has 7 atomic layers, and was built, before its strain, at the bulk's r²SCAN+rVV10 lattice constants. Its lowest two layers are held, as is the underside's ending of H. The top's reconstruction and cover were chosen, and weren't tested against others. For this record DFT relaxed all but the 64 held atoms of the slab's 144 (Ge₁₁₂H₃₂), in a periodic cell of 15.52 by 15.52 Å at 90° (2.41 nm²) that is 25 Å high.", "dft": "Plane-wave PAW DFT in our DFT code, with a cutoff of 510 eV (around which the plane waves fade out), the single k-point (0.25, 0.25), Gaussian smearing of 0.02 eV and a dipole correction. Each gas is one molecule in a box, at the same cutoff. Structures were converged on r²SCAN+rVV10's own forces, to 0.03 eV/Å unless a doubt says otherwise, by our optimiser, in which a learned potential only chooses the next point. Each energy is then a single point with a search for lower electronic states, magnetic ones included. The values in HSE06-D3(BJ), rev-vdW-DF2 and RPBE are such single points on r²SCAN+rVV10's structures, and not those methods' own minima or saddles. RPBE has no dispersion term, so can put a state that dispersion binds, as it does a large adsorbed molecule, far too high.", "search": "Paths were searched with the potential PET-MAD (PET-MAD-S 1.6, learned from r²SCAN without spin), with D3(BJ) added. From 2 choices of reacting atoms it relaxed 209 poses with the bonds half made, tried to climb from 21 of them to saddles, and drove the bonds from 20 other starts, and found 13 paths, repeats included. Some of those tries were on this slab with its other bare atoms of group IV capped by H, since the potential can let them catch the fragments. A saddle from there was only a first guess on the bare slab. 3 of the lowest paths were then tried in DFT. The record gives one that runs downhill from the gas if there is one, and otherwise the lowest, preferring those without side reactions. Each saddle has a negative curvature in DFT, and was followed down on both sides. A lower path, or another reaction altogether, may exist. Any barrier between the gas and the path's start wasn't searched for in DFT. For the product, DFT also began from a like step's form, with this step's elements put in and relaxed on a learned potential.", "zero_point_terms": "They are harmonic, from the vibrations of 10 atoms at and around the reacting bonds, with all the others held. Each is for r²SCAN+rVV10's own states, and needn't suit a method whose value is between others.", "warnings": "The optimiser's points go through the program's interface for dynamics, which can warn of a trajectory's energy whenever the search jumps to an unrelated structure. A real change of electronic state at a given structure shows against its single point, and is then listed as a doubt."}, "known_errors": ["This sort of step missed our check against measurements. Against 3 measured activation energies of hydrides' and HCl's sticking on Si(001) and Ge(001), with zero-point terms added and the lowest of our mechanisms for each, r²SCAN+rVV10 was off by 0.33 eV on average (98% of their mean size), and too low in each. On the same structures the error was 0.26 eV (77%) in HSE06-D3(BJ), 0.21 eV (62%) in rev-vdW-DF2, 0.19 eV (57%) in RPBE. An apparent activation energy of sticking is only a rough measure of the saddle's energy from the gas.", "In 94 random steps of this kind, a second search with two to four times the tries found a path more than 0.1 eV lower, or one with no barrier, in 6, where barriers averaged 1.0 eV. Six slower ones hadn't ended, and neither search can find a mechanism that wasn't among its routes.", "On our structures, mostly of non-metals, VASP's single points repeated 133 of r²SCAN+rVV10's barriers to 0.008 eV on average (1% of their mean size), and 159 reaction energies to 0.012 eV (1%). A finer k-mesh moved such values by under 0.01 eV on average (under 1%), and by 0.17 eV at most.", "Energies are electronic ones, extrapolated to no smearing, with no zero-point, thermal or entropy terms and no spin–orbit coupling. They hold for this slab and coverage, and the slab's size wasn't varied for this case."], "doubts": ["Some of these results are doubtful; see the notes after them."], "reacting_bonds": {"site_and_mechanism": "BH₂ goes to a surface Ge atom and H to the other", "bonds_to_form": ["B145–Ge12", "H146–Ge11"], "bonds_to_break": ["B145–H146"]}, "outcome": "One saddle was found on the path.", "values": [{"quantity": "barrier", "definition": "The energy of the saddle less that of the path's start.", "eV": {"r²SCAN+rVV10": 0.13, "HSE06-D3(BJ)": 0.14, "rev-vdW-DF2": 0.19, "RPBE": 0.2}, "agreement": "The slab's 3 methods with dispersion span 0.06 eV, or 46% of r²SCAN+rVV10's value.", "zero_point_term_to_add_eV": {"r²SCAN+rVV10": -0.05}}, {"quantity": "saddle's energy from the gas", "definition": "The energy of the saddle less that of the reactants apart. It's negative where the saddle lies below the gas's level.", "eV": {"r²SCAN+rVV10": -1.31, "HSE06-D3(BJ)": -1.28, "rev-vdW-DF2": -0.97, "RPBE": -0.64}, "agreement": "The slab's 3 methods with dispersion agree on the sign, and span 0.34 eV, or 26% of r²SCAN+rVV10's value. RPBE, without dispersion, has the same sign as r²SCAN+rVV10.", "zero_point_term_to_add_eV": {"r²SCAN+rVV10": 0.04}}, {"quantity": "reverse barrier", "definition": "The energy of the saddle less that of the path's end.", "eV": {"r²SCAN+rVV10": 0.15, "HSE06-D3(BJ)": 0.16, "rev-vdW-DF2": 0.2, "RPBE": 0.15}, "agreement": "The slab's 3 methods with dispersion span 0.05 eV, or 33% of r²SCAN+rVV10's value.", "zero_point_term_to_add_eV": {"r²SCAN+rVV10": -0.02}}, {"quantity": "adsorption energy", "definition": "The energy of the path's start less that of the reactants apart. It's negative where the gas binds. In that state Ge12–B145 formed already, though none of the step's bonds has parted. Only places near the reacting sites were searched.", "eV": {"r²SCAN+rVV10": -1.44, "HSE06-D3(BJ)": -1.42, "rev-vdW-DF2": -1.16, "RPBE": -0.84}, "agreement": "The slab's 3 methods with dispersion agree on the sign, and span 0.28 eV, or 19% of r²SCAN+rVV10's value. RPBE, without dispersion, has the same sign as r²SCAN+rVV10.", "zero_point_term_to_add_eV": {"r²SCAN+rVV10": 0.09}}, {"quantity": "reaction energy", "definition": "The energy of the path's end less that of the reactants apart. It's negative where the step releases energy. The product is the minimum in which this path ends, and may not be the lowest.", "eV": {"r²SCAN+rVV10": -1.46, "HSE06-D3(BJ)": -1.44, "rev-vdW-DF2": -1.17, "RPBE": -0.79}, "agreement": "The slab's 3 methods with dispersion agree on the sign, and span 0.29 eV, or 20% of r²SCAN+rVV10's value. RPBE, without dispersion, has the same sign as r²SCAN+rVV10.", "zero_point_term_to_add_eV": {"r²SCAN+rVV10": 0.06}}, {"quantity": "reaction energy to the lowest product found", "definition": "The same equation's energy, to the lowest product found, which DFT relaxed from a form that this or a like step had reached. This case's series take this value. Its route or site, before it relaxed: BH₂ goes to a surface Ge atom and H to the other. In it Ge11 is bonded to H146, Ge23, Ge27 and Ge12; Ge12 is bonded to B145, Ge24, Ge11 and Ge28; B145 is bonded to H147, H148, Ge12 and Ge28; H146 is bonded to Ge11.", "eV": {"r²SCAN+rVV10": -1.66, "HSE06-D3(BJ)": -1.63, "rev-vdW-DF2": -1.33, "RPBE": -0.93}, "agreement": "The slab's 3 methods with dispersion agree on the sign, and span 0.33 eV, or 20% of r²SCAN+rVV10's value. RPBE, without dispersion, has the same sign as r²SCAN+rVV10."}], "rate_constants": {"about": "log₁₀ of rates in s⁻¹ over one saddle at one site, by harmonic transition-state theory. Each takes its method's energies, and r²SCAN+rVV10's quantum vibrations of the atoms that the zero-point terms cover, with those under 50 cm⁻¹ raised to that. The spread is that of the methods with dispersion. It isn't the whole error, since tunnelling, other paths, anharmonic motion and the other atoms' entropy are left out. None is given where a barrier is too low for the theory, or from a molecule that the method binds by under 3kT. They haven't been checked against measurements, and aren't rates of growth or etching.", "tables": [{"of": "From the path's start over the saddle. The molecule can desorb instead, so this doesn't rank gases by how readily they react.", "rates": [{"celsius": 300, "log10_per_second": {"r²SCAN+rVV10": 12.1, "HSE06-D3(BJ)": 12.0, "rev-vdW-DF2": 11.6, "RPBE": 11.5}, "spread_in_decades": 0.5}, {"celsius": 400, "log10_per_second": {"r²SCAN+rVV10": 12.2, "HSE06-D3(BJ)": 12.2, "rev-vdW-DF2": 11.8, "RPBE": 11.7}, "spread_in_decades": 0.4}, {"celsius": 500, "log10_per_second": {"r²SCAN+rVV10": null, "HSE06-D3(BJ)": 12.3, "rev-vdW-DF2": 12.0, "RPBE": 11.9}}]}, {"of": "Backwards from the path's end over the saddle.", "rates": [{"celsius": 300, "log10_per_second": {"r²SCAN+rVV10": 11.7, "HSE06-D3(BJ)": 11.7, "rev-vdW-DF2": 11.3, "RPBE": 11.7}, "spread_in_decades": 0.4}, {"celsius": 400, "log10_per_second": {"r²SCAN+rVV10": 11.9, "HSE06-D3(BJ)": 11.9, "rev-vdW-DF2": 11.6, "RPBE": 11.9}, "spread_in_decades": 0.3}, {"celsius": 500, "log10_per_second": {"r²SCAN+rVV10": 12.1, "HSE06-D3(BJ)": 12.0, "rev-vdW-DF2": 11.8, "RPBE": 12.1}, "spread_in_decades": 0.3}]}]}, "states": {"about": "All of these are r²SCAN+rVV10's, unless a key names another method. An atom's number is its place in the cell, and a bonded neighbour is any atom within about 1.3 times the sum of the covalent radii, which at a saddle can be a mere contact. Energies count from the surface before the step, with any arriving gas far away. An imaginary wavenumber is from DFT's curvature along a direction that the optimiser's model gave, so its size is a lower limit. Stiff vibrations are the harmonic ones above 1300 cm⁻¹, of the atoms around the reacting bonds alone. Bader's charges are left out where their basins were doubtful, and on a slab with covalent bonds between like atoms, where their signs can mislead. Löwdin's are on another scale, and are too positive by the electrons that their orbitals miss, as their mean shows. A slab's gap and edges are those of the whole thin slab at its k-points, surface states and underside included, so they aren't the material's own. Those points omit Γ, so they can overstate even the slab's gap, and serve only to compare states. Where a molecule has no bound empty level, its LUMO is a state of its box. The dipole is the whole cell's, and is positive where its positive end is on top.", "in_order": [{"state": "the surface before the step", "is": "a minimum", "bonded_neighbours_Å": {"Ge11": "Ge27 2.41, Ge23 2.41, Ge12 2.52", "Ge12": "Ge24 2.50, Ge28 2.50, Ge11 2.52"}, "loewdin_charges_e": {"Ge11": 0.21, "Ge12": -0.09, "mean of all atoms": 0.03}, "gap_eV": {"r²SCAN+rVV10": 0.78, "HSE06-D3(BJ)": 1.16}, "band_edges_from_the_vacuum_eV": {"r²SCAN+rVV10": {"highest_filled": -5.02, "lowest_empty": -4.24}, "HSE06-D3(BJ)": {"highest_filled": -5.12, "lowest_empty": -3.97}}, "dipole_e_Å": -0.09}, {"state": "the arriving gas", "is": "a molecule of BH₃", "lengths_Å": {"B145–H146": 1.19}, "stiff_vibrations_per_cm": [2560, 2691, 2692], "bonded_neighbours_Å": {"B145": "H147 1.19, H148 1.19, H146 1.19", "H146": "B145 1.19"}, "loewdin_charges_e": {"B145": 0.02, "H146": 0.06, "mean of all atoms": 0.05}, "homo_lumo_gap_eV": {"r²SCAN+rVV10": 6.27, "HSE06-D3(BJ)": 7.17}}, {"state": "the path's start", "is": "a minimum", "energy_eV": -1.44, "lengths_Å": {"B145–Ge12": 2.13, "H146–Ge11": 1.71, "B145–H146": 1.37}, "stiff_vibrations_per_cm": [1466, 1546, 2534, 2640], "bonded_neighbours_Å": {"Ge11": "H146 1.71, B145 2.34, Ge27 2.43, Ge23 2.43, Ge12 2.54", "Ge12": "B145 2.13, Ge24 2.43, Ge28 2.43, Ge11 2.54", "B145": "H148 1.20, H147 1.20, H146 1.37, Ge12 2.13, Ge11 2.34", "H146": "B145 1.37, Ge11 1.71"}, "loewdin_charges_e": {"Ge11": 0.25, "Ge12": 0.11, "B145": -0.44, "H146": 0.1, "mean of all atoms": 0.03}, "gap_eV": {"r²SCAN+rVV10": 0.8, "HSE06-D3(BJ)": 1.17}, "dipole_e_Å": -0.19, "other_bonds_since_the_reactants": "Ge11–B145 formed"}, {"state": "the saddle", "is": "a saddle", "energy_eV": -1.31, "lengths_Å": {"B145–Ge12": 2.02, "H146–Ge11": 1.58, "B145–H146": 1.9}, "angles_deg": {"H146–B145–Ge12": 110, "B145–H146–Ge11": 90}, "imaginary_wavenumber_per_cm": 390, "stiff_vibrations_per_cm": [1904, 2564, 2676], "bonded_neighbours_Å": {"Ge11": "H146 1.58, Ge27 2.42, Ge23 2.42, Ge12 2.59, B145 2.47", "Ge12": "B145 2.02, Ge28 2.42, Ge24 2.42, Ge11 2.59", "B145": "H147 1.19, H148 1.19, Ge12 2.02, Ge11 2.47", "H146": "Ge11 1.58"}, "loewdin_charges_e": {"Ge11": 0.14, "Ge12": 0.15, "B145": -0.33, "H146": 0.04, "mean of all atoms": 0.03}, "gap_eV": {"r²SCAN+rVV10": 0.8, "HSE06-D3(BJ)": 1.18}, "dipole_e_Å": -0.16}, {"state": "the path's end", "is": "a minimum", "energy_eV": -1.46, "lengths_Å": {"B145–Ge12": 1.98, "H146–Ge11": 1.55, "B145–H146": 2.89}, "stiff_vibrations_per_cm": [1991, 2515, 2600], "bonded_neighbours_Å": {"Ge11": "H146 1.55, B145 2.18, Ge23 2.42, Ge27 2.42", "Ge12": "B145 1.98, Ge28 2.41, Ge24 2.41", "B145": "H148 1.20, H147 1.20, Ge12 1.98, Ge11 2.18", "H146": "Ge11 1.55"}, "loewdin_charges_e": {"Ge11": 0.23, "Ge12": 0.4, "B145": -0.57, "H146": -0.02, "mean of all atoms": 0.03}, "gap_eV": {"r²SCAN+rVV10": 0.78, "HSE06-D3(BJ)": 1.15}, "dipole_e_Å": -0.24, "other_bonds_since_the_reactants": "Ge11–B145 formed, and Ge11–Ge12 parted"}]}, "structures": {"about": "Positions in Å of the reacting groups and the atoms that hold them, with the vacuum along +z. The slab is periodic in its plane, so two bonded atoms may be printed a cell apart. The minima and saddles are r²SCAN+rVV10's.", "the path's start": "Ge11 8.60 7.76 15.21; Ge12 11.10 7.76 15.69; Ge23 7.86 5.64 14.30; Ge24 11.55 5.86 14.25; Ge27 7.86 9.88 14.30; Ge28 11.55 9.67 14.25; B145 9.69 7.76 17.28; H146 8.38 7.76 16.91; H147 9.76 6.71 17.86; H148 9.76 8.81 17.85", "the saddle": "Ge11 8.44 7.76 15.38; Ge12 11.02 7.76 15.60; Ge23 7.86 5.67 14.30; Ge24 11.54 5.84 14.24; Ge27 7.86 9.85 14.30; Ge28 11.54 9.69 14.24; B145 9.96 7.76 17.32; H146 8.10 7.76 16.92; H147 9.83 6.71 17.86; H148 9.83 8.81 17.87", "the path's end": "Ge11 8.00 7.76 15.64; Ge12 11.06 7.76 15.58; Ge23 7.82 5.75 14.31; Ge24 11.59 5.84 14.24; Ge27 7.82 9.77 14.31; Ge28 11.59 9.69 14.24; B145 9.69 7.76 17.02; H146 6.83 7.76 16.66; H147 9.60 6.72 17.60; H148 9.60 8.80 17.60"}, "notes_on_the_results": {"doubts": ["By the path's end, Ge11–Ge12 parted too. The equation doesn't show that, and the energies include it."]}, "run_times": ["relaxations with the learned potential PET-MAD and D3(BJ) (144 atoms): 31 s on 8 vCPUs (Intel Xeon).", "r²SCAN+rVV10 relaxation in our DFT code, with the learned potential PET-MAD choosing the steps, 7 runs (144 to 148 atoms): 119 to 500 s each on 16 vCPUs (AMD EPYC 9755, Intel Xeon, Intel Xeon 6975P-C).", "r²SCAN+rVV10 single point in our DFT code, with a search for lower electronic states, 10 runs (144 to 148 atoms): 225 to 502 s each on 16 vCPUs (AMD EPYC, AMD EPYC 9755, Intel Xeon).", "search for the step's paths with the learned potential PET-MAD and D3(BJ), 2 runs (148 to 162 atoms): 3,086 to 3,267 s each on 16 vCPUs (AMD EPYC).", "r²SCAN+rVV10 relaxation of a molecule in our DFT code, with the learned potential PET-MAD choosing the steps (4 atoms): 18 s on 8 vCPUs (AMD EPYC).", "r²SCAN+rVV10 single point of a molecule in our DFT code, with a search for lower electronic states (4 atoms): 20 s on 8 vCPUs (AMD EPYC).", "r²SCAN+rVV10 search for saddles and their ends in our DFT code, with the learned potential PET-MAD choosing the steps (148 atoms): 2,355 s on 16 vCPUs (Intel Xeon).", "rev-vdW-DF2 single point in our DFT code, with a search for lower electronic states, 2 runs (144 to 148 atoms): 176 to 396 s each on 16 vCPUs (AMD EPYC, AMD EPYC 9755).", "RPBE single point in our DFT code, with a search for lower electronic states, 2 runs (144 to 148 atoms): 160 to 337 s each on 16 vCPUs (AMD EPYC 9755, Intel Xeon).", "HSE06-D3(BJ) single point in our DFT code, with a search for lower electronic states (148 atoms): 37 s on one H100.", "rev-vdW-DF2 single point of a molecule in our DFT code, with a search for lower electronic states (4 atoms): 9 s on 8 vCPUs (AMD EPYC).", "RPBE single point of a molecule in our DFT code, with a search for lower electronic states (4 atoms): 6 s on 8 vCPUs (AMD EPYC).", "HSE06-D3(BJ) single point of a molecule in our DFT code, with a search for lower electronic states (4 atoms): 12 s on 8 vCPUs (AMD EPYC).", "a run of our DFT code that needed more memory, 2 runs (144 to 148 atoms): 363 to 1,063 s each on 16 vCPUs (AMD EPYC, Intel Xeon).", "HSE06-D3(BJ) single point in our DFT code, with a search for lower electronic states (144 atoms): 1,053 s on 32 vCPUs (Intel Xeon).", "rev-vdW-DF2 single points on 3 structures in our DFT code, with a search for lower electronic states (148 atoms): 917 s on 16 vCPUs (Intel Xeon).", "RPBE single points on 3 structures in our DFT code, with a search for lower electronic states (148 atoms): 574 s on 16 vCPUs (AMD EPYC).", "HSE06-D3(BJ) single points on 3 structures in our DFT code, with a search for lower electronic states (148 atoms): 6,414 s on 32 vCPUs (AMD EPYC 9755).", "r²SCAN+rVV10 force constants by finite differences in our DFT code, 4 runs (144 to 148 atoms): 1,427 to 1,970 s each on 16 vCPUs (AMD EPYC, Intel Xeon).", "r²SCAN+rVV10 force constants by finite differences in our DFT code (4 atoms): 39 s on 8 vCPUs (AMD EPYC)."]}